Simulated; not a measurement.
{"formula": "HgMnF6", "space_group": "R-3", "property": "Bader charges", "method": {"name": "r²SCAN+U (U = 1.7 eV on Mn), with Bader's analysis of the density", "program": "our DFT code", "known_error": "In our tests on over 100 crystals, our DFT code's and VASP's mean charges of an element differed by 0.01 e in the median, and by about 0.3 e at most, in perchlorates, where our DFT code's match a calculation with all the electrons."}, "notes": ["A Bader charge is not an oxidation state: in a salt it's usually smaller, and in an alloy it also counts how the atoms share the space.", "Our own script averages the atoms' charges, and gives any maximum of the density on a bond between two like atoms of a non-metal or metalloid to those atoms.", "The values leave out spin–orbit coupling.", "The remaining notes are on the crystal's structure and ground state.", "In our tests on five chlorides and bromides, the gap in r²SCAN with a U was up to 1.5 eV too narrow. We have tested no fluoride, whose gap may be several eV too narrow.", "r²SCAN+U can choose the wrong magnetic order, or give one to a crystal that really has none."], "values": {"mean_charges_e": {"Hg": 1.45, "Mn": 2.28, "F": -0.62}, "mean_basin_volumes_Å3": {"Hg": 17.8, "Mn": 6.2, "F": 13.7}}, "structure": {"cell": {"a": 5.084, "c": 14.238}, "sites": [["Hg", "3a", 0, 0, 0], ["Mn", "3b", 0, 0, 0.5], ["F", "18f", -0.0193, 0.2806, 0.5738]], "relaxed_in": "r²SCAN+U (U = 1.7 eV on Mn)", "starting_structure": "a calculated one, made by putting other elements into a structure from the Materials Project or the Crystallography Open Database and relaxing it with the learned potential PET-OMat"}, "ground_state": {"method": "r²SCAN+U", "program": "our DFT code", "energy_above_hull_meV_per_atom": 0, "magnetic_order": "ferromagnetic"}, "run_times": {"this_property": ["Our DFT code, r²SCAN+U single point with Bader charges (8 atoms, 8×8×8 k-mesh, spin-polarised): 8 s on 16 vCPUs (AMD EPYC)."]}}